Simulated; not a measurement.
{"material": "amorphous SiO₂/largely crystalline HfO₂ with an oxide layer of 75% Ra and 25% Y", "family": "dipole layers between amorphous silica and largely crystalline hafnia", "design": {"dopant": "Ra", "codopant": "Y", "share": 25}, "added_cations_1e14_per_cm2": {"Ra": 5.44, "Y": 1.81}, "method": "Learned potentials made this structure. NEP89 quenched the two films, and PET-MAD relaxed them, and then, with every mass set to 25 u, melted the middle of the stack at 5000 K, held it at 3200 K for 4.5 ps, cooled it to 1400 K in 9 ps and then to 100 K, and relaxed it. r²SCAN at 500 eV (PAW, Γ point, dipole correction) then relaxed it for up to 12 steps, towards 0.12 eV/Å. Atoms tagged 0 stayed where the potentials put them, and those tagged 2 moved as one body. The undoped stacks' and crystalline oxides' values were calculated beforehand in the DFT code, with the same PAW files. A threshold shift is the vacuum step of a blank, which is the same stack with a layer of HfO₂, less this stack's.", "check_against_measurements": "This method missed its check: for six elements, differences between mean shifts were 0.32 V off, where 0.25 was allowed and predicting no change gives 0.44. That supports a large change's direction, and not its size. The other quantities are unchecked. No measured shift was compared for Ra. Measured with Y alone, in other stacks: −0.14 V for 0.1 nm of its oxide, and −0.22 V for 0.7 nm (Zheng et al., IEEE Transactions on Electron Devices, 2022).", "limits": "There is no silicon channel, gate metal or fixed charge, and the layer was put at the interface by hand. The potentials have no explicit long-range electrostatics. PET-MAD's energies favour large dipoles more than r²SCAN's do, so it probably exaggerates differences between layers. The slab's free faces can set its gap. The melt's height is fixed by an assumed volume for each oxide, which the added thickness mostly repeats.", "note": "This is one small glass. Its step scatters from glass to glass by 0.6 to 1.2 V, depending on the layer, so only the mean of many is a prediction. A state's shares are as the DFT code divides it among the atoms, and another division would give other shares.", "zero_of_the_shifts": "The blank only adds HfO₂ to HfO₂, which should shift nothing, yet its vacuum step lies 0.26 ± 0.05 V from that of the stack with no layer, for an unknown cause. So the zero of these shifts is unsure by about that much, and those from the blank were mostly more negative than the measured ones.", "threshold_shift_of_all_cells_V": {"mean": -0.952, "standard_error": 0.089, "cells": 128, "mean_from_the_stack_with_no_layer": -0.687}, "r2SCAN": {"vacuum_step_hafnia_less_silica_eV": -1.31, "slab_gap_eV": 3.641, "highest_filled_state_shares": {"O": 0.89, "Si": 0.01, "Hf": 0.01, "Y": 0.02, "Ra": 0.07}, "lowest_empty_state_shares": {"O": 0.4, "Si": 0.0, "Hf": 0.6, "Y": 0.0, "Ra": 0.0}, "threshold_shift_V": 0.081, "largest_force_left_eV_per_angstrom": 0.117, "dopants": {"Ra": {"effective_coordination_number": 5.08, "oxygen_bond_angstrom": 2.797, "share_of_its_oxygens_on_Si": 0.42, "share_of_its_oxygens_on_Hf": 0.54}, "Y": {"effective_coordination_number": 5.41, "oxygen_bond_angstrom": 2.251, "share_of_its_oxygens_on_Si": 0.08, "share_of_its_oxygens_on_Hf": 0.83}}, "Si_O_Si_bridges": 45, "oxygens_on_one_Si": 6, "O_O_bonds": 0}, "structure_from_the_learned_potentials": {"cell_angstrom": [10.5, 10.5, 30.0], "elements": "O Si O O Si Si O O O O O Si O Si O Si O O Si O O O O Si Si O Si O Si O Si O O O Si Si O O Si O O O Si O Si O Si Si Si O O O Si Si O O O Si O O O O O O O Si O O O O O O O O O Hf Hf O O O O O O O O Hf O O O O O O O Hf O O O O O O Hf Hf O O O O Hf O Hf Hf O O O Hf Hf O O O O Hf O O O Hf O Hf O O O Hf Hf Hf O Hf O Hf O Hf Hf Hf Hf O O Hf Y O O Ra O O O O O Ra Ra Ra O Y Ra O Ra", "tags": "10000011001001100010110110111100101010111001000100110000111000100000101021221112222212211222121221111221111112211112122111212222222222111122111111111111111111111", "positions_angstrom": [[8.426, 9.638, 9.686], [5.124, 1.172, 6.26], [5.323, 3.706, 8.598], [8.865, 1.651, 5.962], [7.66, 2.62, 6.481], [10.136, 1.412, 6.932], [7.748, 3.045, 12.831], [3.62, 0.441, 10.458], [8.237, 4.099, 6.229], [4.528, 6.225, 8.604], [1.653, 0.514, 12.671], [8.641, 9.618, 8.089], [7.549, 8.554, 5.238], [1.128, 1.885, 11.962], [2.004, 3.34, 12.011], [0.167, 6.698, 8.624], [8.772, 8.165, 7.387], [3.753, 8.69, 9.064], [2.84, 9.936, 9.453], [9.89, 0.076, 7.811], [8.901, 2.513, 10.398], [4.847, 1.252, 12.713], [0.75, 8.021, 7.827], [1.197, 7.705, 11.049], [1.136, 9.638, 13.537], [2.434, 0.303, 8.123], [7.636, 9.783, 11.082], [7.6, 8.294, 11.781], [1.857, 4.552, 10.842], [3.211, 4.326, 9.961], [5.025, 7.752, 8.648], [9.002, 6.321, 5.419], [5.864, 1.982, 10.37], [10.246, 2.674, 7.961], [8.692, 2.095, 11.999], [6.013, 2.256, 8.794], [0.852, 1.66, 10.344], [3.163, 4.462, 7.2], [10.31, 2.734, 9.626], [0.408, 4.177, 10.168], [6.022, 10.044, 10.99], [3.552, 1.296, 5.879], [1.809, 5.321, 6.898], [8.278, 0.483, 11.959], [9.44, 5.14, 6.447], [1.423, 5.681, 8.451], [2.34, 0.419, 6.513], [6.496, 7.112, 11.131], [8.935, 7.883, 5.779], [7.305, 10.165, 7.365], [1.748, 9.038, 10.3], [5.096, 7.108, 11.914], [4.047, 4.688, 8.592], [1.264, 8.144, 6.278], [5.156, 1.198, 7.897], [0.493, 4.634, 6.178], [6.304, 7.726, 9.625], [5.017, 0.821, 11.214], [10.203, 2.257, 12.666], [9.471, 5.82, 7.925], [0.996, 1.225, 6.108], [10.416, 8.448, 5.374], [7.221, 5.71, 11.31], [2.024, 6.709, 6.032], [6.22, 2.295, 5.769], [6.49, 9.203, 6.317], [7.465, 2.416, 8.085], [5.609, 8.139, 7.172], [10.404, 7.188, 10.147], [2.268, 9.375, 5.991], [1.857, 6.156, 11.336], [5.518, 10.246, 5.582], [4.418, 5.057, 24.712], [3.107, 1.797, 20.383], [6.902, 10.306, 22.945], [8.377, 3.307, 24.332], [9.241, 6.838, 20.626], [5.225, 8.577, 20.918], [0.074, 6.825, 19.06], [1.653, 3.303, 22.946], [4.42, 8.555, 24.709], [6.9, 3.308, 22.949], [9.625, 3.315, 22.744], [4.421, 1.556, 24.709], [2.54, 7.156, 19.912], [5.788, 5.057, 23.239], [4.378, 10.308, 22.752], [4.317, 6.963, 15.588], [0.101, 10.309, 19.046], [1.653, 6.803, 22.948], [1.978, 1.551, 24.759], [9.672, 1.559, 24.698], [7.983, 7.003, 18.989], [0.539, 5.054, 23.231], [2.682, 10.001, 19.49], [7.232, 8.558, 24.76], [1.977, 5.051, 24.761], [0.257, 1.521, 21.073], [0.205, 8.589, 21.063], [5.599, 1.528, 21.117], [1.421, 1.424, 19.271], [0.542, 8.552, 23.229], [4.374, 6.809, 22.754], [5.569, 5.046, 21.093], [5.575, 3.09, 19.027], [7.149, 5.227, 16.819], [6.942, 1.55, 19.424], [0.533, 3.366, 19.163], [6.719, 8.574, 19.207], [0.543, 1.553, 23.228], [7.233, 1.556, 24.759], [0.015, 6.456, 15.287], [10.314, 9.905, 14.349], [9.303, 10.282, 20.66], [4.433, 3.3, 20.642], [1.978, 8.555, 24.76], [5.428, 0.003, 19.016], [6.902, 6.806, 22.95], [1.655, 10.304, 22.943], [1.459, 5.28, 19.321], [8.338, 5.001, 20.668], [5.387, 6.823, 18.92], [9.671, 5.059, 24.705], [9.49, 3.316, 20.605], [9.673, 8.555, 24.7], [8.378, 6.805, 24.333], [4.373, 3.312, 22.754], [9.625, 6.808, 22.744], [7.231, 5.056, 24.762], [3.123, 3.302, 24.338], [8.379, 10.305, 24.33], [5.79, 1.556, 23.238], [9.628, 10.307, 22.744], [3.125, 10.303, 24.335], [6.607, 8.579, 17.16], [6.2, 6.867, 16.218], [1.835, 1.522, 17.406], [4.336, 6.641, 20.578], [3.125, 6.802, 24.338], [5.791, 8.557, 23.237], [4.259, 10.473, 20.617], [8.242, 1.572, 20.936], [0.322, 5.09, 21.095], [1.269, 8.555, 19.238], [6.897, 4.994, 18.978], [1.603, 8.522, 17.26], [2.39, 9.078, 14.416], [9.362, 8.892, 16.406], [0.77, 8.308, 12.489], [7.172, 7.281, 14.609], [8.098, 8.612, 20.878], [7.962, 10.325, 18.978], [1.705, 5.299, 17.371], [9.151, 6.29, 13.024], [5.018, 8.863, 13.593], [3.458, 10.441, 16.648], [3.226, 4.786, 20.125], [2.059, 6.9, 15.912], [5.472, 4.081, 12.484], [8.262, 3.038, 18.845], [9.811, 4.205, 16.508]]}, "structure_after_r2SCAN": {"cell_angstrom": [10.5, 10.5, 30.0], "elements": "O Si O O Si Si O O O O O Si O Si O Si O O Si O O O O Si Si O Si O Si O Si O O O Si Si O O Si O O O Si O Si O Si Si Si O O O Si Si O O O Si O O O O O O O Si O O O O O O O O O Hf Hf O O O O O O O O Hf O O O O O O O Hf O O O O O O Hf Hf O O O O Hf O Hf Hf O O O Hf Hf O O O O Hf O O O Hf O Hf O O O Hf Hf Hf O Hf O Hf O Hf Hf Hf Hf O O Hf Y O O Ra O O O O O Ra Ra Ra O Y Ra O Ra", "tags": "10000011001001100010110110111100101010111001000100110000111000100000101021221112222212211222121221111221111112211112122111212222222222111122111111111111111111111", "positions_angstrom": [[8.43, 9.625, 9.68], [5.124, 1.172, 6.26], [5.323, 3.706, 8.598], [8.865, 1.651, 5.962], [7.66, 2.62, 6.481], [10.136, 1.412, 6.932], [7.759, 3.022, 12.805], [3.626, 0.457, 10.426], [8.237, 4.099, 6.229], [4.528, 6.225, 8.604], [1.675, 0.487, 12.641], [8.641, 9.618, 8.089], [7.549, 8.554, 5.238], [1.145, 1.852, 11.94], [2.007, 3.324, 12.0], [0.167, 6.698, 8.624], [8.772, 8.165, 7.387], [3.753, 8.69, 9.064], [2.836, 9.934, 9.457], [9.89, 0.076, 7.811], [8.913, 2.47, 10.379], [4.84, 1.238, 12.688], [0.75, 8.021, 7.827], [1.185, 7.695, 11.053], [1.157, 9.627, 13.528], [2.434, 0.303, 8.123], [7.622, 9.765, 11.072], [7.577, 8.289, 11.783], [1.856, 4.535, 10.839], [3.218, 4.33, 9.961], [5.025, 7.752, 8.648], [9.002, 6.321, 5.419], [5.87, 1.981, 10.363], [10.246, 2.674, 7.961], [8.701, 2.064, 11.989], [6.013, 2.256, 8.794], [0.879, 1.64, 10.315], [3.163, 4.462, 7.2], [10.323, 2.713, 9.626], [0.428, 4.157, 10.139], [6.014, 10.041, 10.95], [3.552, 1.296, 5.879], [1.809, 5.321, 6.898], [8.273, 0.457, 11.948], [9.44, 5.14, 6.447], [1.423, 5.681, 8.451], [2.34, 0.419, 6.513], [6.535, 7.078, 11.104], [8.935, 7.883, 5.779], [7.305, 10.165, 7.365], [1.754, 9.025, 10.301], [5.148, 6.992, 11.898], [4.047, 4.688, 8.592], [1.264, 8.144, 6.278], [5.156, 1.198, 7.897], [0.493, 4.634, 6.178], [6.304, 7.733, 9.616], [5.022, 0.816, 11.192], [10.218, 2.198, 12.63], [9.471, 5.82, 7.925], [0.996, 1.225, 6.108], [10.416, 8.448, 5.374], [7.32, 5.708, 11.214], [2.024, 6.709, 6.032], [6.22, 2.295, 5.769], [6.49, 9.203, 6.317], [7.465, 2.416, 8.085], [5.609, 8.139, 7.172], [10.4, 7.192, 10.139], [2.268, 9.375, 5.991], [1.833, 6.136, 11.334], [5.518, 10.246, 5.582], [4.378, 5.271, 24.712], [3.106, 2.019, 20.356], [6.862, 10.519, 22.944], [8.337, 3.52, 24.331], [9.227, 7.062, 20.612], [5.202, 8.792, 20.92], [0.057, 7.035, 19.051], [1.612, 3.516, 22.946], [4.38, 8.768, 24.709], [6.859, 3.521, 22.949], [9.584, 3.528, 22.744], [4.38, 1.77, 24.709], [2.526, 7.382, 19.922], [5.747, 5.271, 23.239], [4.337, 10.522, 22.752], [4.315, 7.054, 15.608], [0.077, 10.51, 19.038], [1.612, 7.016, 22.948], [1.938, 1.764, 24.759], [9.632, 1.772, 24.698], [7.969, 7.245, 18.984], [0.499, 5.267, 23.231], [2.652, 10.219, 19.481], [7.192, 8.771, 24.76], [1.937, 5.264, 24.761], [0.242, 1.727, 21.078], [0.185, 8.799, 21.065], [5.582, 1.743, 21.132], [1.419, 1.618, 19.243], [0.502, 8.766, 23.228], [4.334, 7.022, 22.753], [5.563, 5.257, 21.109], [5.58, 3.314, 19.046], [7.12, 5.388, 16.851], [6.94, 1.767, 19.448], [0.533, 3.583, 19.186], [6.684, 8.8, 19.207], [0.502, 1.766, 23.228], [7.193, 1.769, 24.759], [0.107, 6.405, 15.297], [10.353, 9.908, 14.362], [9.291, 10.49, 20.653], [4.423, 3.517, 20.638], [1.938, 8.768, 24.759], [5.398, 0.239, 19.023], [6.861, 7.019, 22.949], [1.615, 10.517, 22.942], [1.468, 5.515, 19.335], [8.346, 5.218, 20.658], [5.374, 7.004, 18.923], [9.631, 5.272, 24.705], [9.49, 3.522, 20.595], [9.632, 8.768, 24.7], [8.338, 7.018, 24.332], [4.332, 3.525, 22.754], [9.585, 7.021, 22.743], [7.19, 5.269, 24.762], [3.083, 3.516, 24.338], [8.338, 10.518, 24.329], [5.749, 1.769, 23.237], [9.588, 10.52, 22.743], [3.084, 10.516, 24.335], [6.491, 8.812, 17.201], [6.155, 7.032, 16.304], [1.814, 1.763, 17.399], [4.319, 6.844, 20.568], [3.084, 7.016, 24.338], [5.75, 8.77, 23.237], [4.227, 10.698, 20.598], [8.223, 1.785, 20.965], [0.308, 5.305, 21.114], [1.247, 8.766, 19.193], [6.913, 5.181, 18.966], [1.604, 8.66, 17.256], [2.428, 9.076, 14.379], [9.29, 8.817, 16.367], [0.775, 8.299, 12.488], [7.194, 7.493, 14.754], [8.08, 8.826, 20.901], [7.936, 10.539, 19.007], [1.797, 5.463, 17.427], [9.109, 6.334, 13.116], [5.049, 8.878, 13.539], [3.462, 10.527, 16.636], [3.227, 5.009, 20.149], [2.073, 7.036, 15.884], [5.485, 4.077, 12.345], [8.28, 3.23, 18.859], [10.067, 4.119, 16.551]]}, "run_times": ["melt and quench of 2 cells with the learned potential PET-MAD, 64 runs (161 atoms): 4,298 to 8,013 s each on 4 vCPUs (AMD EPYC).", "r²SCAN relaxation, 128 runs (161 atoms): 317 to 2,439 s each on 16 vCPUs (AMD EPYC, Intel Xeon).", "HSE06 single point, 4 runs (161 atoms): 705 to 939 s each on 16 vCPUs (AMD EPYC, Intel Xeon)."]}